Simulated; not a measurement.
{"formula": "ZnMnSe2", "space_group": "P3m1", "property": "electric field gradients and quadrupole couplings", "method": {"name": "r²SCAN", "program": "dft", "known_error": "In our tests on 74 crystals, none a known magnet or with a U, 83 quadrupole couplings lay typically 10% from the measured ones, but small ones can be far off, and in four salts with nearly degenerate d orbitals Fe's Mössbauer splittings were mostly 1.6 to 3 times too large."}, "notes": ["The gradients are for atoms at rest. Vzz is the tensor's principal value of largest size. A coupling is the size of eQVzz/h, for the isotope's tabulated quadrupole moment Q (Stone, IAEA, INDC(NDS)-0833, 2021). A site's number counts its element's sites in the structure's order.", "The gradients are those of the magnetic state, whose order, uneven filling of the orbitals or slight distortion can give a site a gradient or an asymmetry that the structure's symmetry forbids. Where it makes a site's atoms differ, the largest is given. An NQR line leaves out the hyperfine field of that order, which would split it.", "The remaining notes are on the crystal's structure and ground state.", "r²SCAN can choose the wrong magnetic order, or give one to a crystal that really has none."], "caution": "The crystal's structure or ground state is in some doubt; see the notes after the results.", "structure": {"cell": {"a": 4.05, "c": 6.728}, "sites": [["Zn", "1a", 0, 0, 0], ["Mn", "1b", "1/3", "2/3", 0.4983], ["Se", "1a", 0, 0, 0.6341], ["Se", "1b", "1/3", "2/3", 0.1205]], "relaxed_in": "r²SCAN", "starting_structure": "a calculated one from the Alexandria database"}, "values": {"sites": {"Zn": {"Vzz_1e21_V_per_m2": 0.092, "asymmetry": 0.52, "isotope": "67Zn", "quadrupole_coupling_size_MHz": 0.272, "highest_NQR_line_MHz": 0.078}, "Mn": {"Vzz_1e21_V_per_m2": -0.31, "asymmetry": 0.69, "Vzz_axis": "at 25° to its shortest bond (to Se)", "isotope": "55Mn", "quadrupole_coupling_size_MHz": 2.48, "highest_NQR_line_MHz": 0.69}, "Se1": {"Vzz_1e21_V_per_m2": 6.81, "asymmetry": 0.05}, "Se2": {"Vzz_1e21_V_per_m2": -6.07, "asymmetry": 0.04}}}, "ground_state": {"method": "r²SCAN", "program": "dft", "energy_above_hull_meV_per_atom": 15, "magnetic_order": "antiferromagnetic"}, "notes_on_the_results": {"notes": ["By Löwdin's projections, Mn's d orbitals hold 5.36 electrons, and dxy + dx²−y² − (dxz + dyz)/2 − dz² is −0.01, with z along the axis of Vzz. These counts move charge from anions to cations, so they compare only between sites with like neighbours, and to about 0.03 electron. A positive imbalance makes Vzz more positive, but uneven p orbitals, which aren't counted, often outweigh it.", "The remaining notes are on the crystal's structure and ground state.", "A non-collinear magnetic order, of which none was calculated, is likely to be lower.", "In its magnetic order, a distortion shifts atoms by up to 0.02 Å, which is averaged out in the structure that is given.", "Without a U, the gap in r²SCAN of a compound with moments on an open d shell can be several times too narrow."]}, "run_times": {"this_property": ["r²SCAN single point with electric field gradients (16 atoms, 144 k-points, spin-polarised): 51 s on 16 vCPUs (AMD EPYC).", "r²SCAN single point (16 atoms, 144 k-points, spin-polarised): 63 s on 16 vCPUs (AMD EPYC).", "Together these used 30 vCPU-minutes."]}}